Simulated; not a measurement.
{"formula": "FeRhCu", "space_group": "P4/nmm", "property": "plasma frequency and Fermi velocity", "method": {"name": "r²SCAN", "program": "The DFT code and BoltzTraP2 26.3.1", "known_error": "In our tests on 28 metals, its plasma frequencies missed the measured ones by 13% in the median and were mostly too high, most of all in the magnets Fe and FeSn, at 1.7 and 2.6 times the measured."}, "notes": ["BoltzTraP2 interpolated the bands from 243 irreducible k-points. The sums over the Fermi surface are at 300 K, without spin–orbit coupling. The plasma frequency is Drude's, unscreened. All electrons are taken to have one mean free path λ, which isn't calculated. Correlations that make electrons heavier are left out.", "These are the figures of the magnetic order that is given, and can change much with that order.", "The remaining notes are on the crystal's structure and ground state.", "r²SCAN puts the magnetic metals Cr, Fe and Co too low in energy beside many of their compounds, so one that has been made can seem unstable, most of all where that element is among its competing phases.", "r²SCAN can give a metal moments that are too large, or that the real one lacks, and can choose the wrong order."], "caution": "The crystal's structure or ground state is in some doubt; see the notes after the results.", "structure": {"origin_choice": 2, "cell": {"a": 2.951, "c": 8.697}, "sites": [["Fe", "2c", 0.25, 0.25, 0.0846], ["Rh", "2c", 0.25, 0.25, 0.7508], ["Cu", "2c", 0.25, 0.25, 0.4274]], "relaxed_in": "r²SCAN", "starting_structure": "a calculated one from the Alexandria database"}, "values": {"plasma_frequency_eV": 5.45, "rms_fermi_velocity_1e5_m_per_s": 5.33, "resistivity_times_mean_free_path_1e-16_ohm_m2": 10.9, "lowest_plasma_frequency_eV": 5.0, "highest_plasma_frequency_eV": 5.66, "resistivity_times_mean_free_path_along_best_axis_1e-16_ohm_m2": 9.39, "resistivity_times_mean_free_path_along_worst_axis_1e-16_ohm_m2": 16.0, "spin_polarisation_of_current_percent": 52}, "ground_state": {"method": "r²SCAN", "program": "dft", "energy_above_hull_meV_per_atom": 78, "magnetic_order": "ferromagnetic"}, "notes_on_the_results": {"notes": ["The plasma frequency is 5.66 eV in the ab plane and 5.00 along c, with a root mean square of 5.45.", "The resistivity times λ is 9.39 × 10⁻¹⁶ Ω m² in the ab plane and 16.0 along c, with a harmonic mean of 10.9.", "The mean plasma frequency is 4.75 eV for the majority spin and 2.67 eV for the minority spin, which add in squares. In these sums the two spins have 0.12 and 0.38 states per eV and atom, with root-mean-square velocities of 9.36 and 3.01 × 10⁵ m/s. With one relaxation time, the current's spin polarisation is 52%, in favour of the majority spin.", "The remaining notes are on the crystal's structure and ground state.", "The ground state leaves out spin–orbit coupling, which is strong on Rh, and can change or remove the moments, and with them the order and any gap."]}, "run_times": {"this_property": ["r²SCAN single point with band energies (6 atoms, 1,152 k-points, bands at 105 k-points, spin-polarised): 23 s on 4 vCPUs (AMD EPYC).", "r²SCAN single point with band energies, 2 runs (6 atoms, 1,152 k-points, spin-polarised): 17 s (bands at 243 k-points) and 17 s (bands at 320 k-points) on 16 vCPUs (AMD EPYC).", "BoltzTraP2, band interpolation and Boltzmann transport, 2 runs (6 atoms, 13 bands): 17 s (243 irreducible k-points) and 21 s (105 irreducible k-points) on 4 vCPUs (AMD EPYC).", "Together these used 13 vCPU-minutes."]}}